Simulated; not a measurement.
{"formula": "ZrSeS2", "space_group": "P2_1/m", "property": "band gap", "method": {"name": "HSE06, without phonons or spin–orbit coupling, but for the values that name the coupling", "program": "dft", "known_error": "In our tests on 150 semiconductors to which it gave 1 to 4 eV, HSE06 missed the measured gap by 0.3 eV on average, and was up to about 1 eV too narrow in ionic ones."}, "notes": ["Coordinates of k are in the reciprocal axes of the conventional cell."], "values": {"band_gap_eV": 1.28, "gap_type": "indirect", "valence_top_at": "Γ", "conduction_bottom_at": "zone-boundary point k = (0, 0, 0.5)", "least_direct_gap_eV": 1.35, "least_direct_gap_at": "zone-boundary point k = (0, 0, 0.5)", "band_gap_with_spin_orbit_eV": 1.24}, "structure": {"cell": {"a": 5.345, "b": 3.687, "c": 9.122, "beta": 97.41}, "sites": [["Zr", "2e", 0.2139, 0.25, 0.3357], ["Se", "2e", 0.7367, 0.25, 0.4409], ["S", "2e", 0.0201, 0.25, 0.8316], ["S", "2e", 0.6325, 0.25, 0.8355]], "relaxed_in": "r²SCAN+rVV10", "starting_structure": "a calculated one from the Open Quantum Materials Database"}, "ground_state": {"method": "r²SCAN+rVV10", "program": "dft", "energy_above_hull_meV_per_atom": 54, "band_gap_eV": 0.87, "magnetic_order": "none"}, "notes_on_the_results": {"notes": ["The gap with spin–orbit coupling is HSE06's, less the 0.04 eV that the coupling takes from the gap in r²SCAN on this structure.", "The remaining notes are on the crystal's structure and ground state.", "The crystal lies 54 meV per atom above another structure of this formula, one from our own calculations in space group P2_1/m too but with its atoms arranged differently."]}, "run_times": {"this_property": ["HSE06 single point with band energies (8 atoms, 80 k-points, bands at 4 k-points): 48 s on 16 vCPUs (AMD EPYC).", "r²SCAN single point, 2 runs (8 atoms): 7 s (48 k-points) and 12 s (210 k-points) on 4 vCPUs (AMD EPYC).", "r²SCAN single point with band energies (8 atoms, 140 k-points, bands at 219 k-points): 8 s on 16 vCPUs (AMD EPYC).", "r²SCAN single point with band energies (8 atoms, 140 k-points, bands at 25 k-points): 6 s on 4 vCPUs (AMD EPYC).", "r²SCAN+SOC single point with band energies (8 atoms, 80 k-points, with a search for the band edges over many further k-points): 9 s on 16 vCPUs (AMD EPYC).", "Together these used 19 vCPU-minutes.", "Of these, the runs added for a study of the band edges with spin–orbit coupling (methods run: r²SCAN, r²SCAN+SOC) used 6.2 vCPU-minutes.", "A calculation may also rest on runs that weren't added for it."]}}